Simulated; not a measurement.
{"formula": "SiAsTe3", "space_group": "R-3", "property": "point defect", "of": {"defect": "F on Te's site"}, "method": {"name": "HSE06 supercell at one k-point, with the atoms held where r²SCAN+rVV10 left them after a search in PBEsol, and corrected for its size", "program": "VASP 6.6.1, with our DFT code for the band gap and the permittivities, and pydefect 0.10.1 for the correction", "known_error": "Twenty donors' levels were 0.13 eV from measured ones on average, but the eight deeper than 0.1 eV were 0.3 off and the worst 1.2."}, "notes": ["Charges from +1 to −3 were calculated, in a supercell of 50 atoms whose images lie 10.7 Å apart. There, at one mean-value k-point, away from Γ, VASP relaxed 20 defect structures with PBEsol, and then, with r²SCAN+rVV10, the best at each charge that the defect held. A relaxation stops, often at its first step in the second functional, once it is predicted to gain under 4 meV more in the first or 8 meV in the second, and that gain is counted. One that runs out of steps may have up to 50 meV left. The size correction (after Kumagai and Oba) uses a static permittivity of 12 to 66 by axis.", "Only the nearest neighbours are listed, so longer bonds may be left out.", "The remaining notes are on the crystal's structure and ground state.", "Without spin–orbit coupling, a narrow gap in r²SCAN+rVV10 of a compound of Sb, Te, Hg or Tl can be too wide as well as too narrow.", "With spin–orbit coupling a gap in r²SCAN+rVV10 is usually too narrow, so it needn't be nearer the real one than the gap without."], "caution": "Some of these results are doubtful; see the notes after them.", "values": {"host_band_gap_eV": 1.03, "stable_charges": null, "transition_levels": [{"charges": "+1/-1", "above_valence_band_eV": 0.57, "below_conduction_band_eV": 0.45}, {"charges": "-1/-3", "above_valence_band_eV": null, "below_conduction_band_eV": null}]}, "structure": {"cell": {"a": 6.964, "c": 21.235}, "sites": [["Si", "6c", 0, 0, 0.0537], ["As", "6c", 0, 0, 0.3317], ["Te", "18f", 0.0026, 0.3488, 0.9127]], "relaxed_in": "r²SCAN+rVV10", "starting_structure": "a guess, made by putting other elements into another crystal's structure, and relaxing or resizing it with learned potentials"}, "ground_state": {"method": "r²SCAN+rVV10", "program": "our DFT code", "energy_above_hull_meV_per_atom": 2, "magnetic_order": "none"}, "notes_on_the_results": {"notes": ["VASP then ran HSE06 on four of the defect's structures and on the perfect cell, with the atoms held. Those are the states that were stable in r²SCAN or might become so, and the hybrid hasn't tested any other charge. The valence-band top is the perfect cell's highest level, moved by r²SCAN's step from its k-point to the true top, and the gap of 1.0 eV is HSE06's by our DFT code. These values leave out spin–orbit coupling, which narrows the ground state's gap by 0.11 eV.", "As the Fermi level rises through the gap, the defect's charge seems to go from +1 to −1, then −3. (+1/−1) lies 0.57 eV above the valence-band top and 0.45 eV below the conduction-band bottom. It takes more than one electron at once (negative U), and there the charge 0 lies 0.37 eV higher. (−1/−3) isn't settled: at a charge of −2, its hole might trap itself in so polar a crystal, and no distortion that would trap it was calculated. Whatever that state's energy, the charges −1 and −3 cross 0.70 eV above the valence-band top and 0.33 eV below the conduction-band bottom. The charge of −1 may not be stable at all, since the state at a charge of −2 may lie lower.", "Counting from the valence-band top, the study from r²SCAN+rVV10's energies, in the same gap, has (+1/−1) at 0.50 eV; (−1/−3) unsettled at 0.65 eV.", "At a charge of +1, it has 1 Si at 1.63 Å, where Te had 1 Si at 2.52 Å and 2 As at 2.90 to 2.97 Å (of which 2 As are now 3.59 to 3.67 Å away), and lies 1.0 Å off the site. At a charge of −1, it has 1 Si at 1.63 Å, where Te had 1 Si at 2.52 Å and 2 As at 2.90 to 2.97 Å (of which 2 As are now 3.27 to 3.34 Å away), and lies 1.1 Å off the site, and 2 As atoms have moved 0.6 to 0.7 Å off their sites. At a charge of −3, it has 1 As at 1.87 Å, where Te had 1 Si at 2.52 Å and 2 As at 2.90 to 2.97 Å (of which 1 Si is now 3.18 Å away and 1 As is now 3.28 Å away), and lies 1.1 Å off the site, and one As atom has moved 2.3 Å towards the defect's site."]}, "run_times": {"this_property": ["Our DFT code, r²SCAN single point, 2 runs (10 atoms): 8 s (50 k-points) and 16 s (162 k-points) on 4 vCPUs (AMD EPYC).", "Our DFT code, r²SCAN single point with band energies, 2 runs (10 atoms, 98 k-points): 9 s (bands at 89 k-points) and 10 s (bands at 67 k-points) on 16 vCPUs (AMD EPYC).", "Our DFT code, r²SCAN single point with band energies, 3 runs (10 atoms): from 6 s (81 k-points, bands at 4 k-points) to 18 s (98 k-points, bands at 45 k-points) on 4 vCPUs (AMD EPYC), summing to 37 s.", "Our DFT code, HSE06 single point with band energies (10 atoms, 4×4×4 k-mesh, bands at 2 k-points): 3.4 min on 16 vCPUs (Intel Xeon).", "Our DFT code, r²SCAN DFPT Γ-point phonons, permittivity and Born charges with their ground state (10 atoms, 98 k-points, further k-points of its own for the field's response): 1.9 min on 16 vCPUs (AMD EPYC).", "pydefect, finite-size charge corrections, 24 runs: 2 to 4 s each on 4 vCPUs, summing to 72 s.", "Its runs, timed or not, include those on the perfect crystal, and the semilocal search for the defect's structures."]}}